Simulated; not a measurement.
{"formula": "C16H16ClNO4", "space_group": "Cc", "property": "relaxed structure and formation energy", "method": {"name": "r²SCAN+rVV10", "program": "dft", "known_error": "On molecular and organic crystals with hydrogen in our tests, none with a Hubbard U, it put 14 formation energies 0.1 eV per atom below their measured enthalpies, and made volumes 5% too small, on average. Its competing phases and elements may have used any of our builds. Put on one zero, their energies agreed within 0.13 meV per atom in nine of ten, but about one magnetic run in fifty ended in another state."}, "notes": ["The hull is built from a list of measured and predicted phases of these elements, in the same method. Most of those were relaxed by a learned potential and then loosely by DFT, which in a few left the potential's cell as it was.", "The formation energy leaves out zero-point energy, which matters with so much hydrogen, and in our tests those of compounds rich in N–H bonds lay 0.06 to 0.19 eV per atom below their measured enthalpies.", "The cohesive energy is relative to free atoms, and not to free molecules.", "An organic compound can lie far above the hull and still keep, since its bonds change only over high barriers.", "The groups are judged by their atoms' distances, and leave out bonds to metals.", "A label such as C1 counts that element's sites, in the structure's order.", "The formation energy is relative to graphite, H₂ molecules, O₂ molecules, N₂ molecules and Cl₂ molecules.", "Our list of phases has no other structure of this formula, so none was compared.", "In a crystal of molecules, the gap in r²SCAN+rVV10 was typically 35 to 45% narrower than by G₀W₀ in our tests."], "structure": {"cell": {"a": 9.145, "b": 25.448, "c": 6.933, "beta": 111.34}, "sites": [["C", "4a", 0, 0.0474, 0], ["C", "4a", -0.0075, 0.3973, 0.7584], ["C", "4a", -0.0087, 0.3526, 0.8731], ["C", "4a", 0.0536, 0.1504, 0.1468], ["C", "4a", 0.0496, 0.2449, 0.0765], ["C", "4a", 0.0852, 0.1075, 0.2801], ["C", "4a", 0.0858, 0.201, 0.2282], ["C", "4a", 0.1329, 0.4238, 0.7943], ["C", "4a", 0.131, 0.334, 0.0208], ["C", "4a", 0.1445, 0.1156, 0.4947], ["C", "4a", 0.1478, 0.2095, 0.4417], ["C", "4a", 0.1762, 0.1665, 0.5753], ["C", "4a", 0.272, 0.4064, 0.9435], ["C", "4a", 0.2709, 0.3612, 0.0545], ["C", "4a", 0.3137, 0.0479, 0.6662], ["C", "4a", 0.2986, 0.2194, 0.869], ["H", "4a", 0.0083, 0.1453, -0.019], ["H", "4a", 0.0742, 0.0647, 0.9237], ["H", "4a", 0.1709, 0.249, 0.5027], ["H", "4a", 0.2418, 0.2839, 0.2629], ["H", "4a", 0.209, 0.25, 0.8272], ["H", "4a", 0.3142, 0.0137, 0.7605], ["H", "4a", 0.3244, 0.0356, 0.5214], ["H", "4a", 0.3469, 0.2144, 0.0363], ["H", "4a", 0.3802, 0.4276, 0.9711], ["H", "4a", 0.3798, 0.3461, 0.1657], ["H", "4a", 0.4111, 0.074, 0.7502], ["H", "4a", 0.3921, 0.2303, 0.8142], ["H", "4a", 0.3808, 0.437, 0.4321], ["H", "4a", 0.3844, 0.0889, 0.1412], ["H", "4a", 0.3821, 0.1676, 0.3474], ["H", "4a", 0.4986, 0.495, 0.4822], ["O", "4a", 0.0632, 0.0568, 0.2185], ["O", "4a", 0.1664, 0.0741, 0.6263], ["O", "4a", 0.2336, 0.1698, 0.7843], ["O", "4a", 0.4478, 0.2594, 0.4016], ["N", "4a", 0.1378, 0.2891, 0.1421], ["Cl", "4a", 0.1372, 0.4792, 0.6494]], "relaxed_in": "r²SCAN+rVV10", "before_relaxation": {"source": "a measured one from the Crystallography Open Database", "space_group": "Cc", "cell": {"a": 9.487, "b": 25.666, "c": 6.978, "beta": 112.34}, "sites": [["C", "4a", 0, 0.0486, 0], ["C", "4a", 0.0039, 0.3991, 0.7878], ["C", "4a", 0.0075, 0.3544, 0.8994], ["C", "4a", 0.0645, 0.1511, 0.1481], ["C", "4a", 0.0648, 0.2451, 0.0801], ["C", "4a", 0.0921, 0.1084, 0.2801], ["C", "4a", 0.0993, 0.2008, 0.2304], ["C", "4a", 0.1385, 0.4233, 0.8048], ["C", "4a", 0.146, 0.3332, 0.0263], ["C", "4a", 0.1495, 0.1162, 0.4948], ["C", "4a", 0.1595, 0.2089, 0.4444], ["C", "4a", 0.1844, 0.1662, 0.5752], ["C", "4a", 0.2768, 0.4032, 0.9342], ["C", "4a", 0.2803, 0.358, 0.0445], ["C", "4a", 0.3101, 0.0503, 0.6881], ["C", "4a", 0.3181, 0.2157, 0.8749], ["H", "4a", 0.022, 0.1462, 0.0022], ["H", "4a", 0.067, 0.0623, 0.9344], ["H", "4a", 0.1832, 0.243, 0.4997], ["H", "4a", 0.2272, 0.2864, 0.2713], ["H", "4a", 0.2466, 0.2451, 0.8374], ["H", "4a", 0.3119, 0.0197, 0.7733], ["H", "4a", 0.3293, 0.0394, 0.5657], ["H", "4a", 0.3633, 0.2122, 0.026], ["H", "4a", 0.369, 0.4202, 0.9476], ["H", "4a", 0.3753, 0.3439, 0.1333], ["H", "4a", 0.3892, 0.0749, 0.7692], ["H", "4a", 0.3989, 0.2221, 0.8224], ["H", "4a", 0.4006, 0.4341, 0.4415], ["H", "4a", 0.409, 0.0868, 0.1993], ["H", "4a", 0.415, 0.1618, 0.3893], ["H", "4a", 0.4866, 0.489, 0.4746], ["O", "4a", 0.0666, 0.058, 0.218], ["O", "4a", 0.1645, 0.0748, 0.6244], ["O", "4a", 0.2401, 0.1696, 0.7869], ["O", "4a", 0.4606, 0.2573, 0.4099], ["N", "4a", 0.1562, 0.2874, 0.1456], ["Cl", "4a", 0.1357, 0.479, 0.6625]]}}, "values": {"formation_energy_eV_per_atom": -0.217, "energy_above_hull_meV_per_atom": 265, "cohesive_energy_eV_per_atom": 4.91, "band_gap_eV": 3.19, "gap_is_direct": true, "least_direct_gap_eV": 3.19, "density_g_per_cm3": 1.42, "volume_Å3_per_atom": 9.89, "magnetic_order": "none", "covalent_groups_of_non_metals_per_formula_unit": {"C16H16ClNO4": 1}, "dimensions_of_bonding": 0, "is_polar": true, "nearest_neighbours_Å": {"H–N": 1.02, "C–H": 1.08, "C–O": 1.24, "C–C": 1.39, "C–Cl": 1.74}, "neighbours": {"C1, C15 and C16": "3 H at 1.09 Å and 1 O at 1.43 to 1.44 Å", "C2, C3, C4, C11, C13 and C14": "1 H at 1.08 Å and 2 C at 1.39 to 1.40 Å (C–C–C 119 to 121°)", "C5": "1 O at 1.24 Å, 1 N at 1.36 Å and 1 C at 1.49 Å", "C6, C10 and C12": "1 O at 1.35 to 1.36 Å and 2 C at 1.39 to 1.40 Å", "C7": "3 C (1 at 1.39, 1 at 1.40 and 1 at 1.49 Å)", "C8": "2 C at 1.39 Å (121° apart) and 1 Cl at 1.74 Å", "C9": "2 C at 1.40 Å and 1 N at 1.41 Å", "H1, H2, H3, H5, H6, H7, H8, H9, H10, H11, H12, H13, H14, H15 and H16": "1 C at 1.08 to 1.09 Å", "H4": "1 N at 1.02 Å, facing 1 O at 1.88 Å (N–H···O 157°)", "O1, O2 and O3": "2 C at 1.35 to 1.44 Å (113 to 117° apart)", "O4": "1 C at 1.24 Å", "N": "1 H at 1.02 Å and 2 C at 1.36 and 1.41 Å (C–N–C 125°)", "Cl": "1 C at 1.74 Å"}, "lowest_mixture_of_other_formulas": [{"formula": "C", "share_of_atoms": 0.395}, {"formula": "H2O", "space_group": "R-3", "share_of_atoms": 0.316, "formation_energy_eV_per_atom": -1.067, "structure_is_from": "the Materials Project"}, {"formula": "NH4Cl", "space_group": "P-43m", "share_of_atoms": 0.158, "formation_energy_eV_per_atom": -0.706, "structure_is_from": "the Materials Project"}, {"formula": "CH4", "space_group": "I-43m", "share_of_atoms": 0.132, "formation_energy_eV_per_atom": -0.258, "structure_is_from": "the Materials Project"}], "energy_above_that_mixture_meV_per_atom": 265}, "measured": ["Measured at 120 K: a = 9.487 Å, b = 25.666 Å, c = 6.978 Å and β = 112.34° (Saeed et al., Acta Crystallographica E, 2008; COD 2218917). The relaxed volume is 4.4% smaller. In the measured cell, the relaxed fractional coordinates put every atom but H within 0.21 Å of its measured place, and every H within 0.35 Å. A measured place of H is often rough, above all where it was found with X-rays, which hardly see H and put it too near the atom that it is bonded to."], "notes_on_the_results": {"notes": ["DFT reaches this structure both by itself and after a learned potential has taken the relaxation's first steps. No distortion of lower symmetry was looked for, except any that an order of spins or orbitals brings, so the crystal may be unstable against one.", "The strongest bonds, judged by their lengths, form separate C₁₆H₁₆O₄NCl groups, and the shortest contact between those is H–O at 1.88 Å. Between atoms other than H it is O–N at 2.85 Å.", "No moments survive from a start with parallel spins.", "The band gap is direct, at a point near k = (0.44, 0, −0.56). The conduction bands are as low at a point near k = (0.12, 0.07, 0.38), to within 0.01 eV. Here k is in the reciprocal axes of the conventional cell."]}, "run_times": {"relaxation_and_ground_state": ["The learned potential PET-MAD, first guess at the structure, which DFT may not use (76 atoms): 27 s on 4 vCPUs (Intel Xeon).", "r²SCAN+rVV10 single point, 2 runs (76 atoms, 12 k-points, spin-polarised): 33 s each on 16 vCPUs (Intel Xeon).", "r²SCAN+rVV10 relaxation, 4 runs (76 atoms): from 21 s (15 k-points, 2 steps) to 76 s (9 k-points, 12 steps) on 16 vCPUs (Intel Xeon), summing to 3.0 min.", "r²SCAN+rVV10 single point with band energies, 3 runs (76 atoms, 15 k-points): from 29 s (bands at 17 k-points) to 60 s (bands at 65 k-points) on 16 vCPUs (Intel Xeon), summing to 2.5 min.", "Together these used 1.8 vCPU-hours."]}}